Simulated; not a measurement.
{"material": "an amorphous solid of 25.0% Ag, 25.0% Sb, 50.0% Te by atoms", "nominal_atomic_percent": {"Ag": 25.0, "Sb": 25.0, "Te": 50.0}, "how_its_cells_were_made": "The learned potential PET-MAD-S 1.6 cooled 6 melts of about 100 atoms (starting temperature 1000 to 1200 K) at 7.8 to 9.1 K/ps, under 1 GPa and with its pressure corrected to DFT's, to 45% of their starting temperature, and then to 300 K in a few ps. VASP, in r²SCAN+rVV10 without spin, then relaxed each glass's atoms and volume at 0 K. The melts were cooled under a load, which was chosen to bring six trial glasses near their measured densities. So fast a quench leaves more disorder than a real glass has, and the composition may really crystallise or unmix.", "cell": "Number 2 of 6. One cell's values scatter about the glass's.", "atoms_in_the_cell": {"Ag": 25, "Sb": 25, "Te": 50}, "structure": {"method": "A learned potential's quench, last relaxed in r²SCAN+rVV10 by our DFT code.", "cubic_cell_side_angstrom": 14.467, "positions_angstrom": {"Ag": [[1.33, 4.57, 8.35], [6.34, 9.65, 7.94], [5.21, 6.18, 12.65], [13.1, 2.94, 11.06], [8.35, 11.72, 6.27], [12.52, 0.64, 9.54], [13.18, 13.05, 7.59], [0.32, 11.04, 4.26], [5.99, 5.28, 8.78], [9.39, 3.71, 13.14], [3.68, 8.4, 3.04], [5.19, 2.79, 10.24], [1.59, 13.68, 3.72], [10.02, 2.0, 4.25], [3.77, 3.7, 12.7], [6.3, 13.52, 7.36], [12.92, 1.84, 6.92], [2.84, 6.98, 8.26], [3.5, 5.16, 10.35], [8.92, 5.68, 0.82], [4.8, 5.87, 6.27], [6.27, 4.05, 4.49], [11.91, 10.74, 9.1], [2.96, 11.1, 6.14], [9.11, 4.74, 3.55]], "Sb": [[2.64, 0.01, 8.66], [6.49, 8.65, 3.74], [13.42, 4.5, 3.49], [8.36, 13.61, 11.21], [6.88, 0.97, 13.67], [12.54, 11.77, 13.42], [10.88, 8.01, 12.63], [0.29, 8.24, 5.16], [12.79, 4.88, 0.26], [5.97, 13.92, 3.54], [9.85, 5.79, 7.32], [1.71, 12.48, 10.59], [9.13, 12.21, 1.79], [1.08, 10.07, 0.82], [2.21, 8.4, 11.29], [9.57, 2.43, 8.91], [0.83, 2.58, 1.11], [13.77, 13.66, 1.95], [0.12, 1.18, 13.08], [2.17, 10.21, 8.91], [2.53, 2.12, 4.93], [0.5, 5.34, 5.77], [7.51, 9.26, 0.02], [9.13, 9.4, 2.69], [0.74, 6.27, 13.85]], "Te": [[2.92, 4.92, 4.29], [3.0, 1.13, 2.29], [5.67, 11.67, 5.42], [10.61, 1.49, 11.53], [2.93, 1.25, 11.79], [1.3, 13.24, 6.45], [6.99, 7.59, 6.3], [8.57, 3.53, 6.1], [8.26, 9.57, 10.1], [11.59, 5.16, 12.19], [13.37, 12.62, 10.45], [4.83, 7.63, 10.28], [9.75, 10.9, 13.1], [1.05, 7.59, 2.19], [4.83, 7.85, 0.45], [10.66, 0.06, 7.43], [3.06, 8.34, 5.84], [8.47, 5.23, 9.72], [6.39, 12.05, 1.09], [9.41, 12.11, 8.87], [8.72, 13.9, 4.27], [0.51, 1.88, 8.84], [9.37, 2.83, 1.43], [2.72, 11.2, 2.92], [11.36, 6.34, 4.12], [5.3, 1.57, 5.54], [6.32, 11.43, 11.72], [8.11, 6.97, 12.89], [12.56, 11.1, 1.81], [0.96, 13.06, 14.11], [6.95, 0.79, 9.36], [14.04, 9.29, 7.9], [6.6, 3.54, 12.52], [0.1, 6.86, 9.52], [3.48, 10.01, 13.58], [6.65, 2.2, 1.78], [6.61, 6.01, 2.55], [13.73, 9.19, 12.74], [10.8, 8.28, 9.74], [12.8, 1.85, 4.2], [12.03, 4.18, 8.29], [10.35, 9.91, 5.56], [11.35, 7.22, 1.24], [5.0, 11.64, 9.3], [4.39, 14.12, 13.55], [12.03, 0.48, 0.12], [3.95, 3.69, 7.91], [12.32, 11.83, 5.24], [2.74, 4.56, 0.57], [0.97, 4.58, 11.48]]}}, "density": {"method": "The volume that VASP's r²SCAN+rVV10 gave after the learned potential's quench.", "known_error": "It was about 4% under the measured density in 32 chalcogenide glasses and films.", "g_per_cm3": 6.65}, "thermal_conductivity": {"method": "Calculated by the harmonic theory of Allen and Feldman, in r²SCAN+rVV10 without spin, by our plane-wave PAW DFT code. That relaxed the cell's atoms again at its volume, to 0.003 eV/Å, and found its force constants by perturbation theory, at 420 eV and Γ. They were interpolated to 4×4×4 wavevectors. The long-ranged forces of the Born charges are left out in this cell, where the filled and empty levels at that k-point, which may be a defect's, lie within 0.5 eV, and the levels there are smeared by 0.05 eV. A mode's diffusivity sums its couplings to the others by the heat flux, and we gave that sum's delta function a Gaussian's standard deviation of 0.28 meV, which is four spacings of the lower half of the modes. The modes have Bose–Einstein statistics, and the structure is frozen at every temperature. Anharmonicity, the long free paths of sound waves, any electrons' heat and a film's interfaces are left out.", "known_error": "It usually reads low, and it failed its check on changes. For about 35 chalcogenide glasses and films at room temperature, it gave a median of about 0.75 of the measured value, and 0.6 to 1.15 for eight in ten. Most bulk selenides read about 0.7, as did Ge₂Sb₂Te₅, the best-measured film, while one laboratory's films and two Te-rich glasses mostly read high. It followed the changes among bulk Ge–Ga–Se glasses, but among like tellurides it did worse than assuming none. Other temperatures are unchecked, and many such glasses soften or crystallise below 600 K.", "cautions": ["Some of these results are doubtful; see the notes after them."], "at_300_k_w_per_m_k": 0.185, "along_x_y_and_z_at_300_k_w_per_m_k": [0.164, 0.192, 0.199], "by_temperature_w_per_m_k": {"100 K": 0.172, "150 K": 0.18, "200 K": 0.183, "250 K": 0.184, "300 K": 0.185, "400 K": 0.186, "500 K": 0.186, "600 K": 0.186}, "notes_on_the_results": {"cautions": ["In this cell, some interpolated modes away from Γ are imaginary, and are left out."]}}, "run_times": ["r²SCAN+rVV10 relaxation, perturbation theory and Allen–Feldman sums in our DFT code (100 atoms): 4,027 s on 16 vCPUs (AMD EPYC)."]}